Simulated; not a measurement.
{"series": "Ions by the loss of OH from GeFₙ(OH), in the gas", "what_changes": "the number of F ligands, n", "about": "These values are gathered from the members' own records, and the series may have further members that aren't given here. A pair of members is compared in the methods that have both. The methods disagree on it if two put it in opposite orders, each by more than any stated margin, and it's otherwise too close to tell if one is within that margin. Signs are counted likewise. A percentage is null where the mean size is within the margin. Agreement between methods doesn't show that they're right.", "quantities": [{"quantity": "the threshold at 0 K of dissociative attachment, with the electron on what is lost, in eV", "methods_and_checks": ["A threshold is the least energy that an electron has to bring for the parts at rest, with no barrier or resonance calculated, and a negative one means that the step gives out energy. Single points in PySCF, in a triple-zeta basis with diffuse functions (quadruple zeta for CCSD(T)), on ωB97X-D3(BJ) structures, with a shared spin–orbit shift and, unless the value is vertical, zero-point energy. A member may never have been made. Each ion has the lowest form that any start reached. Other isomers weren't searched for, and may lie lower. Thresholds of attachment aren't checked against measurements."], "members": [{"member": "e⁻ + Ge(OH) → Ge + OH⁻", "note": "One determinant may give only part of the spin–orbit lowering of the free Ge, so thresholds that produce it may be too high.", "ωB97M-V": 2.5, "PBE0-D3(BJ)": 2.56, "r²SCAN-D4": 2.61, "B2GP-PLYP-D3(BJ)": 2.49, "CCSD(T)": 2.43}, {"member": "e⁻ + GeF(OH) → GeF + OH⁻", "ωB97M-V": 2.9, "PBE0-D3(BJ)": 2.92, "r²SCAN-D4": 2.94, "B2GP-PLYP-D3(BJ)": 2.88, "CCSD(T)": 2.88}, {"member": "e⁻ + GeF2(OH) → GeF2 + OH⁻", "ωB97M-V": 0.13, "PBE0-D3(BJ)": 0.36, "r²SCAN-D4": 0.44, "B2GP-PLYP-D3(BJ)": 0.19, "CCSD(T)": 0.16}, {"member": "e⁻ + GeF3(OH) → GeF3 + OH⁻", "ωB97M-V": 2.63, "PBE0-D3(BJ)": 2.66, "r²SCAN-D4": 2.6, "B2GP-PLYP-D3(BJ)": 2.69, "CCSD(T)": 2.79}], "agreement": {"margin": 0.05, "all methods": {"on_each_member's_sign": {"agree": 4, "disagree": 0}, "on_each_pair's_order": {"agree": 5, "disagree": 0, "too_close_to_tell": 1}}, "PBE0-D3(BJ) against ωB97M-V": {"on_each_member's_sign": {"agree": 4, "disagree": 0}, "on_each_pair's_order": {"agree": 6, "disagree": 0}, "mean_difference": 0.085, "mean_absolute_difference_as_percent_of_the_mean_size": 4.2, "mean_absolute_difference_in_changes_between_members_as_percent_of_their_mean_size": 7.8}, "r²SCAN-D4 against ωB97M-V": {"on_each_member's_sign": {"agree": 4, "disagree": 0}, "on_each_pair's_order": {"agree": 5, "disagree": 0, "too_close_to_tell": 1}, "mean_difference": 0.108, "mean_absolute_difference_as_percent_of_the_mean_size": 6.0, "mean_absolute_difference_in_changes_between_members_as_percent_of_their_mean_size": 12.9}, "B2GP-PLYP-D3(BJ) against ωB97M-V": {"on_each_member's_sign": {"agree": 4, "disagree": 0}, "on_each_pair's_order": {"agree": 6, "disagree": 0}, "mean_difference": 0.0225, "mean_absolute_difference_as_percent_of_the_mean_size": 1.8, "mean_absolute_difference_in_changes_between_members_as_percent_of_their_mean_size": 3.7}, "CCSD(T) against ωB97M-V": {"on_each_member's_sign": {"agree": 4, "disagree": 0}, "on_each_pair's_order": {"agree": 6, "disagree": 0}, "mean_difference": 0.025, "mean_absolute_difference_as_percent_of_the_mean_size": 3.4, "mean_absolute_difference_in_changes_between_members_as_percent_of_their_mean_size": 8.8}}}, {"quantity": "the threshold at 0 K of dissociative ionisation, in eV", "methods_and_checks": ["A threshold is the least energy that an electron has to bring for the parts at rest, with no barrier or resonance calculated, and a negative one means that the step gives out energy. Single points in PySCF, in a triple-zeta basis with diffuse functions (quadruple zeta for CCSD(T)), on ωB97X-D3(BJ) structures, with a shared spin–orbit shift and, unless the value is vertical, zero-point energy. A member may never have been made. Each ion has the lowest form that any start reached. Other isomers weren't searched for, and may lie lower. The check that follows covers only the members that are marked as within it. On 16 measured thresholds of dissociative ionisation (of halomethanes, three hydrides and three carbonyls), ωB97M-V is off by a mean of 0.25 eV (2.1%), which passes the limit of 3% that was set beforehand, as do its trends."], "members": [{"member": "e⁻ + Ge(OH) → Ge⁺ + OH + 2 e⁻", "ωB97M-V": 11.86, "PBE0-D3(BJ)": 11.97, "r²SCAN-D4": 12.18, "B2GP-PLYP-D3(BJ)": 11.95, "CCSD(T)": 12.0}, {"member": "e⁻ + GeF(OH) → GeF⁺ + OH + 2 e⁻", "ωB97M-V": 12.03, "PBE0-D3(BJ)": 12.06, "r²SCAN-D4": 12.19, "B2GP-PLYP-D3(BJ)": 12.09, "CCSD(T)": 12.15}, {"member": "e⁻ + GeF2(OH) → GeF2⁺ + OH + 2 e⁻", "ωB97M-V": 13.37, "PBE0-D3(BJ)": 13.36, "r²SCAN-D4": 13.42, "B2GP-PLYP-D3(BJ)": 13.44, "CCSD(T)": 13.53}, {"member": "e⁻ + GeF3(OH) → GeF3⁺ + OH + 2 e⁻", "ωB97M-V": 14.46, "PBE0-D3(BJ)": 14.39, "r²SCAN-D4": 14.42, "B2GP-PLYP-D3(BJ)": 14.5, "CCSD(T)": 14.59}], "agreement": {"margin": 0.05, "all methods": {"on_each_member's_sign": {"agree": 4, "disagree": 0}, "on_each_pair's_order": {"agree": 5, "disagree": 0, "too_close_to_tell": 1}}, "PBE0-D3(BJ) against ωB97M-V": {"on_each_member's_sign": {"agree": 4, "disagree": 0}, "on_each_pair's_order": {"agree": 6, "disagree": 0}, "mean_difference": 0.015, "mean_absolute_difference_as_percent_of_the_mean_size": 0.4, "mean_absolute_difference_in_changes_between_members_as_percent_of_their_mean_size": 6.3}, "r²SCAN-D4 against ωB97M-V": {"on_each_member's_sign": {"agree": 4, "disagree": 0}, "on_each_pair's_order": {"agree": 5, "disagree": 0, "too_close_to_tell": 1}, "mean_difference": 0.123, "mean_absolute_difference_as_percent_of_the_mean_size": 1.1, "mean_absolute_difference_in_changes_between_members_as_percent_of_their_mean_size": 13.0}, "B2GP-PLYP-D3(BJ) against ωB97M-V": {"on_each_member's_sign": {"agree": 4, "disagree": 0}, "on_each_pair's_order": {"agree": 6, "disagree": 0}, "mean_difference": 0.065, "mean_absolute_difference_as_percent_of_the_mean_size": 0.5, "mean_absolute_difference_in_changes_between_members_as_percent_of_their_mean_size": 1.8}, "CCSD(T) against ωB97M-V": {"on_each_member's_sign": {"agree": 4, "disagree": 0}, "on_each_pair's_order": {"agree": 6, "disagree": 0}, "mean_difference": 0.138, "mean_absolute_difference_as_percent_of_the_mean_size": 1.1, "mean_absolute_difference_in_changes_between_members_as_percent_of_their_mean_size": 1.4}}}, {"quantity": "the threshold at 0 K of dissociative attachment, with the electron on what remains, in eV", "methods_and_checks": ["A threshold is the least energy that an electron has to bring for the parts at rest, with no barrier or resonance calculated, and a negative one means that the step gives out energy. Single points in PySCF, in a triple-zeta basis with diffuse functions (quadruple zeta for CCSD(T)), on ωB97X-D3(BJ) structures, with a shared spin–orbit shift and, unless the value is vertical, zero-point energy. A member may never have been made. Each ion has the lowest form that any start reached. Other isomers weren't searched for, and may lie lower. Thresholds of attachment aren't checked against measurements."], "members": [{"member": "e⁻ + Ge(OH) → Ge⁻ + OH", "ωB97M-V": 3.05, "PBE0-D3(BJ)": 2.83, "r²SCAN-D4": 2.79, "B2GP-PLYP-D3(BJ)": 3.07, "CCSD(T)": 2.93}, {"member": "e⁻ + GeF(OH) → GeF⁻ + OH", "ωB97M-V": 3.7, "PBE0-D3(BJ)": 3.45, "r²SCAN-D4": 3.43, "B2GP-PLYP-D3(BJ)": 3.7, "CCSD(T)": 3.69}, {"member": "e⁻ + GeF2(OH) → GeF2⁻ + OH", "ωB97M-V": 1.12, "PBE0-D3(BJ)": 1.11, "r²SCAN-D4": 1.19, "B2GP-PLYP-D3(BJ)": 1.21, "CCSD(T)": 1.23}, {"member": "e⁻ + GeF3(OH) → GeF3⁻ + OH", "ωB97M-V": 0.53, "PBE0-D3(BJ)": 0.58, "r²SCAN-D4": 0.6, "B2GP-PLYP-D3(BJ)": 0.69, "CCSD(T)": 0.8}], "agreement": {"margin": 0.05, "all methods": {"on_each_member's_sign": {"agree": 4, "disagree": 0}, "on_each_pair's_order": {"agree": 6, "disagree": 0}}, "PBE0-D3(BJ) against ωB97M-V": {"on_each_member's_sign": {"agree": 4, "disagree": 0}, "on_each_pair's_order": {"agree": 6, "disagree": 0}, "mean_difference": -0.107, "mean_absolute_difference_as_percent_of_the_mean_size": 6.3, "mean_absolute_difference_in_changes_between_members_as_percent_of_their_mean_size": 9.7}, "r²SCAN-D4 against ωB97M-V": {"on_each_member's_sign": {"agree": 4, "disagree": 0}, "on_each_pair's_order": {"agree": 6, "disagree": 0}, "mean_difference": -0.0975, "mean_absolute_difference_as_percent_of_the_mean_size": 8.0, "mean_absolute_difference_in_changes_between_members_as_percent_of_their_mean_size": 11.8}, "B2GP-PLYP-D3(BJ) against ωB97M-V": {"on_each_member's_sign": {"agree": 4, "disagree": 0}, "on_each_pair's_order": {"agree": 6, "disagree": 0}, "mean_difference": 0.0675, "mean_absolute_difference_as_percent_of_the_mean_size": 3.2, "mean_absolute_difference_in_changes_between_members_as_percent_of_their_mean_size": 4.8}, "CCSD(T) against ωB97M-V": {"on_each_member's_sign": {"agree": 4, "disagree": 0}, "on_each_pair's_order": {"agree": 6, "disagree": 0}, "mean_difference": 0.0625, "mean_absolute_difference_as_percent_of_the_mean_size": 6.1, "mean_absolute_difference_in_changes_between_members_as_percent_of_their_mean_size": 11.3}}}]}